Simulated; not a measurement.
{"formula": "TiVPd14", "space_group": "P4/mmm", "property": "a calculation that gave no result", "of": {"calculation": "a calculation of field gradients", "settings": {"element": "V", "spin_orbit": false}}, "method": {"name": "a calculation of field gradients, for the crystal as relaxed in r²SCAN", "program": "dft"}, "notes": ["The remaining notes are on the crystal's structure and ground state.", "r²SCAN can give a metal moments that are too large, or that the real one lacks, and can choose the wrong order."], "caution": "The crystal's structure or ground state is in some doubt; see the notes after the results.", "structure": {"cell": {"a": 5.502, "c": 7.811}, "sites": [["Ti", "1a", 0, 0, 0], ["V", "1c", 0.5, 0.5, 0], ["Pd", "1b", 0, 0, 0.5], ["Pd", "1d", 0.5, 0.5, 0.5], ["Pd", "2e", 0, 0.5, 0.5], ["Pd", "2f", 0, 0.5, 0], ["Pd", "8r", 0.2505, 0.2505, 0.2413]], "relaxed_in": "r²SCAN", "starting_structure": "a calculated one from the Alexandria database"}, "ground_state": {"method": "r²SCAN", "program": "dft", "energy_above_hull_meV_per_atom": 23, "magnetic_order": "ferromagnetic", "kind_of_order_is_decided_in_this_method": false}, "notes_on_the_results": {"notes": ["The electrons settled in another state when they were calculated again.", "The remaining notes are on the crystal's structure and ground state.", "The magnetic order is undecided, since the lowest states are too close to rank with confidence."]}, "run_times": {"this_calculation": ["r²SCAN single point with electric field gradients, 3 runs (16 atoms, 768 k-points, spin-polarised): 84 s to 2.3 min each on 16 vCPUs, summing to 5.3 min."]}}